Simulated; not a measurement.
{"fragment": "MoOBr", "formula": "MoOBr", "face": "β-Mo₂N(001)", "about": "Part of a network of reactions for the thermal atomic layer deposition of Mo2N on itself. The slab was cut from the crystal at rev-vdW-DF2's lattice (a = 4.244, c = 7.987 Å), and is 10.3 Å thick, with its lowest 67% of atoms held and Mo and N outermost. In rev-vdW-DF2 it had the lowest surface energy of 12 endings with the film's own formula, of 8 low-index faces that aren't polar, each in its smallest cell. In rev-vdW-DF2's tests of this slab with Cl, CO and an adatom, a finer k-mesh than the energies' moved an energy of adsorption by up to 0.03 eV (1.3%), a wider cell (where the site was the same) by 0.01 eV (0.4%), and more held layers by 0.01 eV (0.6%), where the percentages are of those energies' mean size. In rev-vdW-DF2 3.5% of the bulk crystal's phonon modes are imaginary, down to 125i cm⁻¹, so it may distort, though this slab didn't. By that functional's static energies this ending would take up more N wherever the film is stable, so a lone fragment here binds to a face that would probably be partly covered. Vibrations are taken on a rigid slab, so by the reduced mass the stretch of a bond to one of its N, other than H's, can be a quarter or more too low. The film is taken to be this form of the crystal, though it may grow in another, or be amorphous.", "method": "Plane-wave PAW DFT. rev-vdW-DF2 made the structures and vibrations, from starts that learned potentials proposed, and r²SCAN+rVV10, optB88-vdW and RPBE are single points on those structures. optB88-vdW is close kin to rev-vdW-DF2, so their agreement shows little, and RPBE has no dispersion, so it binds large fragments too weakly. A star marks what is adsorbed. Each fragment is alone in its cell on a clean face, where a film that grows is crowded and rough. Energies are electronic, with no zero-point energy unless they say so. The slab is Mo72N36, with its lowest 72 atoms held, in a cell of 1.08 nm² by 25 Å, with a dipole correction. Its k-mesh is 2×2 shifted for structures and 3×3 shifted for energies, which are extrapolated from a Gaussian smearing of 0.2 eV. Each energy had a search for lower electronic states. rev-vdW-DF2's also tested for a magnet, and the other methods have spin only where it found one. Free molecules and solids were relaxed in rev-vdW-DF2 too, in cells and meshes of their own, and each method has one cutoff for them and the slab. Atoms count as bonded within 1.22 times the sum of their covalent radii plus 0.1 Å, and hollows of different stacking aren't told apart. Wavenumbers are with the slab held still, so by the reduced mass the stretch of a bond to one of its atoms is too low, by up to about half where that atom is much the lighter.", "search": "The learned potential PET-MAD relaxed 112 starts, which were made by docking it at random sites. It then tried 64 changes to the lowest. Another learned potential relaxed 144 more starts. DFT relaxed 2 of the proposed structures.", "known_errors": ["Against 9 binding energies of H, O and small molecules on Ru, Rh and Ir, derived from measurements, the mean absolute error was 0.33 eV (29% of the mean size) in rev-vdW-DF2, 0.49 (43%) in r²SCAN+rVV10, 0.33 (29%) in optB88-vdW and 0.29 (25%) in RPBE. In rev-vdW-DF2, all of them were too strong. RPBE's error is mostly that of NH₃ and two alkanes, which it binds too weakly or not at all. In rev-vdW-DF2, 7 differences between them of over 0.2 eV (0.61 on average) were 25% off, and 100% had the right sign. So rev-vdW-DF2 missed our pass mark (0.2 eV and 25%, with differences under 50% off and 85% right in sign). Trends between faces are barely tested. No measured case had a halogen, a precursor or a large ligand, or was on Mo or a compound.", "In all 26 whole reactions that were checked against tabulated enthalpies (of metal halides, carbonyls and RuO₄), all four methods put the way from the gaseous precursor to the film too far uphill, by a mean 1.6 to 1.9 eV a molecule (47% to 57% of the mean size). Their spread doesn't show this error, and how it's shared among the steps is unknown.", "A random 75 early fragments were searched again, about three times as hard and from another seed. In rev-vdW-DF2 that found a state over 0.1 eV lower (3% of a mean formation energy) in 6 of them, by at most 0.8 eV. The larger ones among them had had about 50 to 65 starts on PET-MAD, where later ones have 112."], "adsorption_energy_eV": {"reaction": "MoOBr(g) → MoOBr*", "unpaired_electrons_in_the_gas": 3, "rev-vdW-DF2": -6.01, "r²SCAN+rVV10": -5.99, "optB88-vdW": -5.92, "RPBE": -4.47, "range": "1.54 eV, 28% of their mean size (0.09 eV without RPBE)", "signs": "agree"}, "formation_energy_eV": {"reaction": "Mo(solid) + HBr(g) + H2O(g) → MoOBr* + 1.5 H2(g)", "rev-vdW-DF2": -2.62, "r²SCAN+rVV10": -2.79, "optB88-vdW": -2.82, "RPBE": -1.79, "range": "1.03 eV, 41% of their mean size (0.20 eV without RPBE)", "signs": "agree"}, "desorption": {"about": "Whole, by detailed balance with an ideal gas, assuming that every collision sticks with no barrier, on 15 sites a nm². It may react sooner. The adsorbate's atoms vibrate harmonically on a rigid slab, with imaginary modes and those under 50 cm⁻¹ raised to that, which understates the entropy of what is loosely bound.", "°C": [200, 300, 400], "rev-vdW-DF2_zero_point_change_on_adsorbing_eV": 0.05, "free_energy_of_adsorption_at_10_Pa_eV": {"rev-vdW-DF2": [-4.49, -4.19, -3.89], "r²SCAN+rVV10": [-4.47, -4.17, -3.87], "optB88-vdW": [-4.4, -4.1, -3.8], "RPBE": [-2.95, -2.64, -2.34]}, "log10_rate_constant_per_s": {"rev-vdW-DF2": [-44.1, -33.1, -25.4], "r²SCAN+rVV10": [-43.8, -32.9, -25.3], "optB88-vdW": [-43.1, -32.3, -24.8], "RPBE": [-27.6, -19.5, -13.9], "range": [16.5, 13.6, 11.5], "range_without_RPBE": [1.0, 0.8, 0.6]}}, "in_rev-vdW-DF2": {"bonded": "Mo to 4 Mo; Br to 1 Mo; O to 1 Mo", "bonds_to_the_slab_Å": {"Mo1–Mo(s)": [2.63, 2.63, 2.75, 2.87], "Br2–Mo(s)": [2.69], "O3–Mo(s)": [2.03]}, "own_bonds_Å": {"Mo1–Br2": 2.53, "Mo1–O3": 1.81}, "bader_charge_e": -0.72, "bader_charges_e": {"Mo1": 0.75, "Br2": -0.52, "O3": -0.95}, "work_function_eV": {"clean": 4.15, "with_it": 4.28}, "d_band_centre_of_the_bonded_atoms_when_clean_eV": -0.3, "largest_move_of_a_slab_atom_Å": 0.16, "wavenumbers_cm-1": "63 87 111 125 172 246 263 408 724", "poses_and_their_eV_above_it_on_the_structures_mesh": [["Mo to 4 Mo; Br to 1 Mo; O to 1 Mo", 0.0], ["Mo to 4 Mo; Br to 1 Mo; O to 1 Mo", 0.19]], "structure_Å": "Mo1 0.00 0.00 1.54; Br2 1.69 1.68 2.41; O3 -1.28 -1.27 1.73; Mo(s) 1.57 1.56 -0.28; Mo(s) -1.46 -1.46 -0.28; Mo(s) -1.34 1.46 -0.20; Mo(s) 1.45 -1.35 -0.20"}, "run_times": ["a search for a fragment's poses with the learned potential PET-MAD (111 atoms): 1,106 s on 16 vCPUs (Intel Xeon).", "relaxations with a learned potential, and not DFT (111 atoms): 8 s on one shared H100.", "rev-vdW-DF2 relaxation of a slab, 3 runs (108 to 111 atoms): 56 to 719 s each on 16 vCPUs (AMD EPYC, Intel Xeon).", "rev-vdW-DF2 single point on a slab, with a search for lower electronic states, 3 runs (108 to 111 atoms): 35 to 1,482 s each on 16 vCPUs (AMD EPYC, Intel Xeon).", "r²SCAN+rVV10 single point on a slab, with a search for lower electronic states, 2 runs (108 to 111 atoms): 156 to 332 s each on 16 vCPUs (AMD EPYC, Intel Xeon).", "optB88-vdW single point on a slab, with a search for lower electronic states, 2 runs (108 to 111 atoms): 247 to 369 s each on 16 vCPUs (Intel Xeon).", "RPBE single point on a slab, with a search for lower electronic states, 2 runs (108 to 111 atoms): 72 to 180 s each on 16 vCPUs (AMD EPYC, Intel Xeon).", "rev-vdW-DF2 force constants of an adsorbate by finite differences in the DFT code (111 atoms): 549 s on 16 vCPUs (AMD EPYC)."]}